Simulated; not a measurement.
{"formula": "LiCl", "space_group": "Fm-3m", "property": "relaxed structure and ground state", "method": {"name": "r²SCAN", "program": "dft", "in_general": "The crystal is relaxed with density functional theory in a plane-wave PAW code, using r²SCAN, a meta-GGA functional, with spin. DFT starts from a learned potential's guess (PET-MAD or PET-OMat) where that lies near the starting structure, and from the starting structure too where the guess goes far. A few collinear magnetic orders are tried wherever a moment survives, and the relaxation keeps the starting symmetry unless such an order lowers it. All this is at 0 K, for perfectly ordered crystals, without zero-point energy, spin–orbit coupling, a Hubbard U or long-range dispersion forces."}, "values": {"volume_Å3_per_atom": 16.7, "density_g_per_cm3": 2.11, "formation_energy_eV_per_atom": -2.071, "cohesive_energy_eV_per_atom": 3.51, "band_gap_eV": 7.29, "least_direct_gap_eV": 7.29, "magnetic_order": "none"}, "structure": {"cell": {"a": 5.113}, "sites": [["Li", "4a", 0, 0, 0], ["Cl", "4b", 0.5, 0.5, 0.5]], "relaxed_in": "r²SCAN", "starting_structure": "a measured one from the Crystallography Open Database", "before_relaxation": {"space_group": "Fm-3m", "cell": {"a": 5.143}, "sites": [["Li", "4a", 0, 0, 0], ["Cl", "4b", 0.5, 0.5, 0.5]]}}, "measured": ["Measured at an unlisted temperature: a = 5.143 Å (Physikalische Zeitschrift 24, 209, 1923; COD 1010326). Cells that old were often given in kX units, and so may be 0.2% too short. The relaxed volume is 1.7% smaller."], "notes_on_the_results": {"notes": ["Relaxed LiCl: space group Fm-3m, 2 atoms in the primitive cell, 16.70 Å³ per atom, 2.11 g/cm³", "Neighbours: Li has 6 Cl at 2.56 Å [LiCl₆ octahedron]. Cl has 6 Li at 2.56 Å. The shortest Li–Li distance is 3.62 Å.", "Formation energy: −2.071 eV per atom, from bcc Li (space group Im-3m) and Cl₂ molecules.", "Cohesive energy: 3.51 eV per atom, from free atoms. The elements' own are Li 1.58, Cl 1.30. The calculated values leave out spin–orbit coupling, which lowers the cohesive energy of this crystal by 0.02 eV per atom, to 3.49. That estimate has only the changes in the elements' own cohesive energies.", "Magnetism: no moments survive from a start with parallel spins.", "Band gap (r²SCAN): 7.29 eV, direct, at Γ."]}, "run_times": {"this_calculation": ["r²SCAN single point, 2 runs (2 atoms): 3 s (10×10×10 k-mesh) and 5 s (7×7×7 k-mesh, spin-polarised) on 4 vCPUs (Intel Xeon).", "r²SCAN relaxation (2 atoms, 7×7×7 k-mesh, 4 steps): 4 s on 4 vCPUs (Intel Xeon).", "r²SCAN single point with band energies, 2 runs (2 atoms, 7×7×7 k-mesh): 1 s (bands at 9 k-points) and 6 s (bands at 72 k-points) on 4 vCPUs (Intel Xeon).", "Together these used 76 vCPU-seconds."]}}